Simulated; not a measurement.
{"material": "amorphous Sb₁₅Si₁₅Se₇₀", "family": "infrared chalcogenide glasses", "design": {"base": "Se", "second": "Si", "second_percent": 15, "third": "Sb", "third_percent": 15, "fourth": null, "fourth_percent": 0}, "nominal_atomic_percent": {"Sb": 15.0, "Se": 70.0, "Si": 15.0}, "method": "One cell of this glass, which learned potentials quenched from the melt and DFT then relaxed. One cell's values scatter about the glass's. The melts were cooled under a load, which was chosen to bring six trial glasses near their measured densities. So fast a quench leaves more disorder than a real glass has, and the composition may really crystallise or unmix. VASP then calculated the cells in r²SCAN+rVV10 at one k-point, without spin. A cell counts as relaxed if no force is over 0.15 eV/Å. A learned potential proposes how the ions follow a strain or a field, and directions in which it slides are pinned. That can leave one cell's modulus a fifth too high. The moduli are Voigt's averages, an upper bound. Neighbours are counted within 0.4 Å of the sum of their covalent radii but not across four-membered rings, and their means are over the atoms. The mean bond length averages each kind of bond's median. The formation energy is from the elements' crystals and molecules, whose runs had their own cutoff and k-meshes, with no correction. The electrons' responses are plain r²SCAN's. The spectrum is of independent electrons on a finer mesh, with the empty bands raised by HSE06's shift. Tauc's line is fitted where α is 100,000 to 400,000 per cm. The index is at 1550 nm, from that spectrum alone. The index leaves out the defects' absorption, below the Tauc gap or under 0.25 eV in r²SCAN. A nearly gapless cell's index can be a fifth from the others'.", "check_against_measurements": {"summary": "Against measurements on chalcogenide films and glasses, this method's mean error, and its root-mean-square error in a change, were: density 3% low and 4% (32 cases, and 1 with no value); Young's modulus 14% low and 20% (32 cases); index 7% high and 11% (18 cases); dielectric constant κ 4% high and 24% (8 cases, and 2 with no value); Tauc gap 22% low and 29% (27 cases). Over amorphous materials of all sorts, they were 1% high and 2% for 50 bond lengths, and 1% high and 13% for 53 coordination numbers. Between like materials the Tauc gap did no better than predicting no change. There were too few cases to judge dielectric constant κ. No formation energy or thermal conductivity was compared.", "properties": {"density": {"bar": "met", "least_change_taken_as_resolved": "10%"}, "Young's modulus": {"bar": "missed, with an error in a change of 20%, against a bar of 13% and 44% for predicting no change", "least_change_taken_as_resolved": "22%"}, "refractive index": {"bar": "missed, with an error in a change of 11%, against a bar of 3.5% and 22% for predicting no change", "least_change_taken_as_resolved": "13%"}, "mean bond length": {"bar": "missed, with an error in a change of 2.7% among films, against a bar of 2% and 22% for predicting no change", "least_change_taken_as_resolved": "4%"}, "mean coordination number": {"bar": "missed, with an error in a change of 13% (15% among films), against a bar of 10% and 69% for predicting no change", "least_change_taken_as_resolved": "17%"}}, "failed": {"Tauc gap, between like materials": "an error in a change of 29%, against a bar of 9% and 24% for predicting no change"}}, "atoms_in_the_cell": {"Sb": 16, "Se": 72, "Si": 15}, "density_g_per_cm3": 4.145, "youngs_modulus_gpa": 11.207, "mean_coordination": 2.505, "mean_bond_length_angstrom": 2.442, "formation_energy_ev_per_atom": -0.233, "refractive_index": 2.594, "tauc_gap_ev": 1.726, "bulk_modulus_gpa": 11.044, "shear_modulus_gpa": 4.21, "electronic_dielectric_constant": 6.497, "hse06_gap_between_levels_at_gamma_ev": 1.597, "failures": [], "structure_from_the_learned_potential": {"cubic_cell_side_angstrom": 14.587, "positions_angstrom": {"Sb": [[7.15, 13.452, 10.518], [9.094, 5.381, 13.691], [12.572, 9.532, 10.846], [14.586, 2.066, 7.412], [6.065, 3.563, 1.29], [3.8, 4.385, 9.914], [10.316, 12.992, 1.677], [11.709, 2.672, 2.522], [0.329, 10.041, 0.545], [10.268, 13.901, 12.374], [10.853, 1.83, 6.281], [11.768, 5.305, 10.308], [14.217, 13.002, 9.587], [13.377, 14.248, 1.413], [12.179, 11.888, 7.057], [5.036, 0.106, 0.936]], "Se": [[9.704, 12.285, 6.459], [8.421, 1.098, 7.127], [0.036, 12.368, 2.852], [1.658, 4.415, 12.88], [10.872, 8.311, 9.245], [4.482, 8.544, 13.177], [0.674, 0.433, 5.455], [3.603, 13.882, 11.896], [10.887, 5.293, 1.129], [5.032, 5.49, 12.164], [0.669, 11.419, 11.497], [2.413, 2.724, 11.424], [11.605, 11.855, 9.692], [1.142, 7.731, 14.065], [0.069, 1.925, 2.006], [0.451, 5.236, 2.539], [8.426, 9.776, 4.601], [4.975, 11.554, 3.947], [6.595, 1.353, 2.577], [10.483, 4.141, 7.404], [3.485, 6.904, 2.198], [13.542, 6.353, 7.245], [9.301, 13.822, 8.207], [8.57, 6.906, 6.808], [10.493, 9.267, 1.879], [4.264, 10.888, 12.983], [7.646, 8.106, 11.355], [2.431, 6.111, 5.758], [7.279, 11.279, 1.453], [4.088, 2.362, 0.096], [6.767, 8.27, 13.541], [8.717, 0.933, 10.978], [2.314, 11.855, 6.598], [13.914, 2.754, 14.489], [11.504, 0.152, 3.476], [13.758, 0.125, 11.481], [10.586, 8.273, 12.941], [5.406, 8.066, 5.13], [1.903, 6.185, 9.687], [12.372, 0.742, 8.177], [7.613, 4.738, 9.525], [14.337, 9.35, 8.82], [3.032, 2.884, 7.535], [13.414, 6.661, 11.875], [0.082, 8.768, 2.765], [7.795, 3.143, 13.986], [13.728, 3.527, 10.299], [2.857, 10.825, 1.078], [3.734, 12.656, 9.925], [6.057, 4.484, 5.949], [11.977, 9.536, 5.899], [8.636, 11.899, 12.008], [8.115, 12.841, 3.068], [9.155, 10.6, 0.287], [3.118, 14.279, 2.721], [6.086, 11.238, 7.231], [9.161, 0.045, 0.086], [13.339, 3.415, 5.199], [11.334, 6.473, 4.376], [12.394, 12.015, 13.774], [11.981, 8.49, 0.203], [5.204, 10.965, 10.767], [5.716, 0.405, 12.033], [1.14, 13.961, 14.27], [7.783, 6.452, 2.956], [11.71, 1.747, 14.566], [5.254, 7.164, 8.696], [4.471, 0.009, 6.334], [1.739, 0.261, 8.915], [10.54, 3.905, 12.152], [3.465, 3.367, 3.835], [9.32, 3.183, 3.68]], "Si": [[1.881, 12.787, 1.595], [12.603, 8.383, 7.741], [2.476, 5.393, 3.59], [9.768, 5.34, 3.122], [12.061, 5.078, 6.061], [7.624, 7.658, 4.896], [2.264, 14.145, 6.803], [14.19, 12.918, 12.823], [4.48, 12.35, 6.042], [0.438, 5.223, 11.111], [6.267, 10.169, 5.214], [1.278, 7.171, 1.662], [6.767, 5.786, 7.68], [3.741, 4.245, 5.949], [6.35, 6.339, 10.593]]}}, "structure_relaxed_by_dft": {"cubic_cell_side_angstrom": 14.778, "positions_angstrom": {"Sb": [[6.861, 13.925, 10.461], [9.66, 5.569, 14.201], [12.971, 9.971, 10.989], [0.384, 2.366, 7.472], [6.172, 3.416, 1.714], [3.761, 3.889, 10.504], [10.22, 14.029, 1.344], [11.919, 2.65, 2.889], [0.593, 10.251, 0.19], [9.795, 0.32, 12.36], [11.416, 1.697, 6.443], [12.039, 5.419, 10.626], [14.167, 13.65, 9.384], [13.585, 14.391, 1.234], [11.923, 11.99, 7.182], [5.099, 0.021, 1.131]], "Se": [[9.343, 12.084, 7.019], [8.894, 1.008, 6.874], [0.008, 12.562, 2.704], [1.386, 4.088, 13.507], [11.095, 8.448, 9.576], [4.94, 8.895, 13.555], [0.609, 0.533, 5.601], [3.369, 13.214, 11.905], [11.344, 5.521, 1.444], [5.226, 5.068, 12.343], [0.584, 11.548, 11.613], [2.284, 2.435, 12.083], [11.779, 12.071, 9.844], [1.501, 7.979, 13.989], [14.738, 1.986, 1.84], [0.513, 5.445, 2.151], [8.475, 9.914, 4.768], [5.038, 11.699, 3.937], [6.512, 1.202, 2.987], [10.914, 4.018, 7.52], [3.659, 6.95, 2.017], [13.767, 6.486, 7.549], [9.284, 14.035, 8.354], [8.565, 6.825, 6.874], [10.666, 9.67, 1.664], [5.822, 11.012, 12.999], [7.805, 7.544, 11.603], [2.34, 6.228, 5.496], [7.584, 11.59, 1.469], [4.416, 2.326, 0.166], [6.936, 7.715, 13.798], [8.1, 1.478, 10.864], [2.211, 12.078, 6.526], [13.672, 2.674, 14.593], [11.566, 0.065, 3.547], [13.915, 0.186, 11.591], [10.598, 7.902, 13.269], [5.48, 8.153, 5.139], [2.088, 5.881, 10.329], [12.556, 0.978, 8.702], [7.62, 4.513, 9.363], [14.569, 9.472, 9.02], [3.07, 3.008, 7.406], [13.718, 6.709, 12.179], [0.374, 9.034, 2.475], [8.157, 2.99, 14.758], [13.9, 3.537, 10.547], [2.995, 11.248, 0.74], [3.844, 12.113, 9.974], [5.947, 4.613, 5.811], [12.151, 9.604, 6.17], [8.713, 12.794, 11.991], [8.565, 13.067, 3.091], [9.439, 11.14, 0.163], [3.009, 14.511, 2.706], [5.925, 11.357, 7.266], [8.203, 0.604, 14.591], [13.932, 3.72, 5.278], [11.536, 6.556, 4.694], [12.428, 12.406, 13.838], [12.085, 8.708, 0.086], [5.927, 10.89, 10.711], [5.075, 0.122, 12.104], [1.022, 14.209, 14.345], [8.117, 6.648, 3.002], [11.383, 1.934, 0.389], [5.192, 6.941, 8.898], [4.437, 14.767, 6.306], [1.83, 0.313, 8.993], [10.841, 4.009, 12.533], [3.372, 3.428, 3.663], [9.458, 3.303, 3.839]], "Si": [[1.857, 13.037, 1.464], [12.752, 8.48, 8.062], [2.474, 5.496, 3.322], [10.037, 5.44, 3.345], [12.454, 5.125, 6.258], [7.715, 7.756, 4.978], [2.238, 14.35, 6.865], [14.27, 13.078, 12.831], [4.4, 12.517, 5.998], [0.413, 5.06, 11.622], [6.271, 10.292, 5.257], [1.487, 7.38, 1.398], [6.701, 5.742, 7.66], [3.637, 4.374, 5.755], [6.396, 5.97, 10.649]]}}, "run_times": ["melt and quench on a learned NEP in LAMMPS, and an anneal on PET-MAD-S 1.6, 6 runs (97 to 103 atoms): 1,085 to 1,281 s each on 4 vCPUs (AMD EPYC).", "r²SCAN+rVV10 relaxation in VASP, 6 runs (97 to 103 atoms): 387 to 2,423 s each on 16 vCPUs (AMD EPYC, Intel Xeon).", "r²SCAN response to a field in VASP, with no result, 2 runs: 55 to 101 s each on 16 vCPUs (Intel Xeon).", "r²SCAN+rVV10 elastic constants in VASP, 6 runs (97 to 103 atoms): 875 to 1,095 s each on 16 vCPUs (AMD EPYC, Intel Xeon).", "HSE06 levels in VASP, 4 runs (97 to 103 atoms): 191 to 236 s each on 16 vCPUs (AMD EPYC, Intel Xeon).", "r²SCAN optical spectrum in VASP, 4 runs (97 to 103 atoms): 455 to 944 s each on 16 vCPUs (AMD EPYC, Intel Xeon).", "r²SCAN response to a field in VASP, 2 runs (103 atoms): 1,766 to 3,184 s each on 16 vCPUs (AMD EPYC, Intel Xeon).", "r²SCAN+rVV10 force constants in VASP, 2 runs (103 atoms): 407 to 771 s each on 16 vCPUs (AMD EPYC, Intel Xeon)."]}